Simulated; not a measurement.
{"formula": "LaPtZnAl2", "space_group": "P4/nmm", "property": "orbital make-up of the electronic states", "method": {"name": "r²SCAN, with Löwdin's projections of the states", "program": "our DFT code", "known_error": "In our tests on 61 crystals, our DFT code and VASP agreed within 0.05 eV on a centre and 1 point on a share nine times in ten, but another choice of orbitals often changes a share by 10 to 60% of itself, and typically moves a centre by 0.1 eV, or by 0.3 for an early metal's d and 0.7 for a metal's p."}, "notes": ["Our DFT code projects the states on free atoms' orbitals, made orthogonal by Löwdin's method, and our own script averages over energy, so counts and shares are approximate.", "A shell's centre is the mean energy of the middle 80% of its filled states, over all its element's atoms, and its marks are the means around their 10% and 90% points. Its count includes its share of the bonds, so a formally empty shell has one too.", "In our tests against measurement (in arXiv:1505.05245 and arXiv:2007.11150), r²SCAN put the d states of Zn and Cd 1.6 to 3.2 eV too high.", "Energies are from the Fermi level, and states are counted down to −12 eV, or −17 for La 5d, Zn 3d and Al 3p. A shell may have gaps between its marks, so its centre is a mean and needn't be a level. Weight in a distant band can pull a mark far out, and the centre too.", "Densities of states are of both spins, and are converged to about 5%, except beside narrow peaks and in dips. Those at the Fermi level are averaged over about 0.1 eV, so beside a steep edge they take in its tail.", "The rest of the states lies in shells that aren't named, such as most elements' outer s, or in no orbital, as between the atoms. Most metals' empty p shells aren't projected on, so their neighbours' counts and shares take in part of that weight.", "The d shell of La is wide enough to take in part of the neighbours' states, so its weight in the filled states and at the Fermi level can be too high.", "The f shell of La is empty in the free atom, so its count is mixed in from other states, and its weight in the filled states and at the Fermi level depends much on the projection.", "These states are calculated without spin–orbit coupling, which would split Pt 5d."], "values": {"filled_shells": {"La 5d": {"electrons_per_atom": 2.3, "centre_eV": -2.27, "lower_mark_eV": -6.2, "upper_mark_eV": -0.2}, "La 4f": {"electrons_per_atom": 0.2, "centre_eV": -1.72, "lower_mark_eV": -4.6, "upper_mark_eV": -0.2}, "Pt 5d": {"electrons_per_atom": 9.0, "centre_eV": -3.75, "lower_mark_eV": -5.0, "upper_mark_eV": -2.4}, "Zn 3d": {"electrons_per_atom": 9.9, "centre_eV": -7.36, "lower_mark_eV": -7.7, "upper_mark_eV": -7.1}, "Al 3p": {"electrons_per_atom": 2.4, "centre_eV": -2.8, "lower_mark_eV": -6.9, "upper_mark_eV": -0.4}}, "states_at_the_fermi_level_per_eV_per_atom": 0.52, "mean_states_per_eV_per_atom_in_ranges_from_the_fermi_level": {"−1.5 to 0 eV": 0.56, "−0.3 to 0 eV": 0.61, "0 to 0.3 eV": 0.43, "0 to 1.5 eV": 0.35}, "shares_at_the_fermi_level_percent": {"Al 3p": 39, "La 5d": 34, "Pt 5d": 10, "La 4f": 4, "the rest": 13}, "states_at_the_fermi_level_per_eV_per_atom_of_its_element": {"La 5d": 0.89, "La 4f": 0.095, "Pt 5d": 0.26, "Zn 3d": 0.01, "Al 3p": 0.51}}, "structure": {"origin_choice": 2, "cell": {"a": 4.344, "c": 10.536}, "sites": [["La", "2c", 0.25, 0.25, 0.2495], ["Pt", "2c", 0.25, 0.25, 0.6257], ["Zn", "2a", 0.75, 0.25, 0], ["Al", "2b", 0.75, 0.25, 0.5], ["Al", "2c", 0.25, 0.25, 0.8616]], "relaxed_in": "r²SCAN", "starting_structure": "a guess, made by putting other elements into another crystal's structure, and relaxing or resizing it with learned potentials"}, "ground_state": {"method": "r²SCAN", "program": "our DFT code", "energy_above_hull_meV_per_atom": 0, "magnetic_order": "none"}, "notes_on_the_results": {"notes": ["Within 1.5 eV of the Fermi level the density of states, per eV and atom and averaged over about 0.1 eV, is highest (0.71) at −0.40 eV. It stays above half of that from −1.53 to +0.68 eV, which reaches beyond those 1.5 eV. Within 1.5 eV of the Fermi level it is lowest (0.23) at +1.30 eV."]}, "run_times": {"this_property": ["Our DFT code, r²SCAN single point with density of states (10 atoms, 256 k-points, 1,575-point k-mesh for the density of states): 14 s on 16 vCPUs (AMD EPYC)."]}}